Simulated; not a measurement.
{"material": "amorphous Si₄₄N₃₂C₂₄ at 2.489 g/cm³", "nominal_atomic_percent": {"C": 24.0, "N": 32.0, "Si": 44.0}, "how_its_cells_were_made": "Learned potentials (NEPs) cooled 6 melts of about 100 atoms (starting temperature 3600 to 4300 K) at 8 to 9.4 K/ps, at the stated density. Of several coolings of each, the amorphous one of lowest energy was annealed by the learned potential PET-MAD. The amorphous ones were 3 from NEP89 and 3 from the NEP fitted to PBEsol. VASP, in r²SCAN+rVV10 without spin, then relaxed each glass's atoms at 0 K. Springs hindered gas molecules from forming while it was hot. The density is an input. So fast a quench leaves far more dangling bonds than a real film has, and the composition may really crystallise or unmix.", "cell": "Number 4 of 6. One cell's values scatter about the glass's.", "atoms_in_the_cell": {"C": 24, "N": 32, "Si": 44}, "structure": {"method": "A learned potential's quench, last relaxed in r²SCAN+rVV10 by our DFT code.", "cubic_cell_side_angstrom": 10.958, "positions_angstrom": {"C": [[7.27, 6.32, 5.8], [7.98, 1.28, 8.1], [0.99, 1.08, 5.91], [10.78, 7.73, 2.62], [7.89, 8.8, 7.56], [3.54, 4.26, 10.34], [1.86, 4.79, 1.32], [9.77, 4.87, 4.29], [0.72, 2.75, 3.43], [9.96, 5.38, 1.27], [9.78, 10.39, 8.87], [2.79, 0.4, 3.54], [2.26, 8.97, 1.94], [1.72, 1.37, 1.09], [5.62, 1.52, 4.19], [9.34, 3.87, 1.45], [10.47, 10.73, 3.27], [1.9, 9.92, 8.4], [5.23, 1.84, 9.65], [0.75, 5.19, 9.22], [7.64, 7.44, 2.46], [3.2, 4.62, 0.66], [6.48, 7.29, 4.88], [1.77, 5.41, 2.87]], "N": [[7.01, 4.37, 3.35], [2.84, 8.44, 3.06], [10.05, 3.51, 7.02], [4.66, 5.91, 2.71], [1.87, 7.19, 7.37], [8.28, 7.43, 10.27], [1.35, 4.99, 5.73], [3.0, 2.98, 5.22], [1.75, 3.08, 8.03], [2.39, 9.51, 5.83], [7.53, 10.22, 3.91], [5.82, 3.59, 1.02], [5.76, 10.27, 9.06], [3.69, 5.24, 7.64], [7.28, 5.63, 0.62], [10.13, 2.54, 9.63], [9.21, 8.37, 4.95], [3.55, 3.09, 2.73], [4.85, 9.52, 4.55], [10.09, 6.38, 6.89], [6.19, 4.75, 9.26], [4.58, 8.44, 7.14], [0.13, 9.57, 0.25], [8.98, 0.69, 5.87], [9.01, 0.9, 0.32], [5.84, 7.16, 9.02], [10.67, 8.01, 8.98], [0.37, 1.35, 0.84], [4.14, 10.64, 0.71], [8.58, 2.0, 3.49], [3.56, 6.83, 5.11], [7.66, 3.31, 5.63]], "Si": [[5.99, 8.71, 8.21], [8.91, 0.41, 4.14], [6.92, 6.24, 10.03], [7.37, 4.21, 1.54], [10.36, 10.91, 1.14], [8.7, 7.42, 6.38], [7.95, 4.87, 4.85], [3.17, 6.66, 3.39], [1.95, 2.94, 1.96], [3.84, 1.94, 4.0], [8.7, 2.34, 6.63], [8.7, 10.62, 7.32], [10.54, 4.93, 5.99], [0.57, 5.7, 0.19], [1.99, 2.41, 6.49], [0.05, 3.51, 8.52], [2.53, 4.46, 8.82], [9.01, 8.55, 9.12], [10.46, 8.9, 3.86], [2.78, 8.67, 7.35], [2.66, 6.02, 6.39], [5.29, 3.56, 10.26], [5.35, 5.72, 8.08], [4.49, 4.31, 1.92], [6.36, 0.94, 8.69], [9.2, 1.01, 9.53], [7.75, 8.44, 3.96], [4.91, 7.99, 5.49], [1.59, 10.67, 6.81], [7.05, 2.65, 4.13], [8.54, 6.77, 1.01], [5.95, 10.76, 4.17], [0.99, 0.94, 4.01], [10.75, 5.94, 2.94], [3.16, 9.75, 4.3], [9.85, 3.25, 3.22], [1.84, 4.03, 4.3], [0.36, 6.73, 8.12], [0.39, 9.58, 9.39], [9.98, 2.41, 0.41], [6.25, 6.51, 3.15], [0.8, 8.14, 1.1], [4.74, 0.21, 10.28], [2.75, 10.86, 1.63]]}}, "density": {"method": "It's an input.", "g_per_cm3": 2.49}, "pressure": {"method": "The static pressure at that density, in r²SCAN+rVV10 by our DFT code.", "known_error": "It was within 1.5 GPa of VASP's in 19 films. It depends on the quench, and isn't a prediction of a deposited film's stress.", "gpa": -8.2}, "thermal_conductivity": {"method": "Calculated by the harmonic theory of Allen and Feldman, in r²SCAN+rVV10 without spin, by our plane-wave PAW DFT code. That relaxed the cell's atoms again at its volume, to 0.003 eV/Å, and found its force constants by perturbation theory, at 500 eV and the k-point (¼, ¼, ¼). They were interpolated to 4×4×4 wavevectors. The long-ranged forces of the Born charges are left out in this cell, where the filled and empty levels at that k-point, which may be a defect's, lie within 0.5 eV, and the levels there are smeared by 0.05 eV. A mode's diffusivity sums its couplings to the others by the heat flux, and we gave that sum's delta function a Gaussian's standard deviation of 1.8 meV, which is four spacings of the lower half of the modes. The modes have Bose–Einstein statistics, and the structure is frozen at every temperature. Anharmonicity, the long free paths of sound waves, any electrons' heat and a film's interfaces are left out.", "known_error": "It failed its check, and can read far too low. For 17 films of silicon nitride, silicon and carbon at room temperature, it gave a median 0.7 of the measured value, and 0.4 to 1.0 for eight in ten. It told them apart no better than one constant does. Hydrogenated silicon came out at a third of the measured value, and a bulk diamond-like carbon at under a tenth. Three carbon films read 0.8 to 1.5 at room temperature, and 0.4 to 0.9 at 100 K.", "cautions": ["Some of these results are doubtful; see the notes after them."], "at_300_k_w_per_m_k": 1.08, "along_x_y_and_z_at_300_k_w_per_m_k": [0.997, 1.25, 0.996], "by_temperature_w_per_m_k": {"100 K": 0.414, "150 K": 0.664, "200 K": 0.851, "250 K": 0.985, "300 K": 1.08, "400 K": 1.2, "500 K": 1.27, "600 K": 1.31}, "notes_on_the_results": {"cautions": ["In this cell, halving or doubling the Gaussian changes the value at 100 K by 14%."]}}, "run_times": ["r²SCAN+rVV10 relaxation, perturbation theory and Allen–Feldman sums in our DFT code (100 atoms): 512 s on 16 vCPUs (AMD EPYC)."]}